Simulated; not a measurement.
{"formula": "Mg2OSe", "space_group": "Pmmn", "property": "point defect", "of": {"defect": "O on Se's site"}, "method": {"name": "r²SCAN supercell at one k-point, searched from several starting structures in PBEsol, relaxed in VASP, given its energies by single points in our DFT code, corrected for its size, and set against HSE06's band edges", "program": "VASP 6.6.1 for the supercells' structures, with our DFT code for their energies, our DFT code for the band edges and the permittivity, and pydefect 0.10.1 for the correction", "known_error": "This sort of defect wasn't checked systematically, but donors' levels deeper than 0.1 eV were 0.4 eV from measured ones on average, and anion vacancies' 0.6 eV, and localised holes were up to 0.8 eV too deep; formation energies were 0.5 eV off for Schottky and Frenkel pairs, nearly all in halides, and a like calculation of neutral oxygen vacancies was 0.8 eV off. All those tests but the oxygen vacancies' had VASP's energies for the supercells, and not our DFT code's. The cells weren't relaxed again in our DFT code, which would usually change the energies only slightly."}, "notes": ["Charges from +2 to −2 were calculated, in a supercell of 64 atoms whose images lie 10.9 Å apart. There, at one mean-value k-point, away from Γ, VASP relaxed 19 defect structures with PBEsol, and then, with r²SCAN, the best at each charge that the defect held. A relaxation stops, often at its first step in the second functional, once it is predicted to gain under 4 meV more in the first or 8 meV in the second, and that gain is counted. One that runs out of steps may have up to 50 meV left. The size correction (after Kumagai and Oba) uses a static permittivity of 12.6 to 15.2 by axis.", "Aligned by the mean electrostatic potential, HSE06's valence-band top lies 0.36 eV below r²SCAN's, and its conduction-band bottom 0.12 eV below r²SCAN's, whose gap is 3.33 eV with the supercell's settings. Unless it is said below, a deep level stays put while those edges move, so its depth changes by that edge's shift.", "An electron that might trap itself beside it wasn't sought. Only the nearest neighbours are listed, so longer bonds may be left out. HSE06 often makes so wide a gap too narrow, by a few tenths of an eV or, in the widest, by over 2 eV, so levels may lie further from one edge or both than is given, and one just inside the true gap may be missed. The edges' error also passes into the formation energies of charged states, and of those with a shallow or localised carrier.", "The remaining notes are on the crystal's structure and ground state.", "The gap in r²SCAN is typically 20 to 30% too narrow, by our tests."], "caution": "Some of these results are doubtful; see the notes after them.", "values": {"host_band_gap_eV": 3.57, "stable_charges": [1, 0], "transition_levels": [{"charges": "+1/0", "above_valence_band_eV": 0.18, "below_conduction_band_eV": 3.39}], "formation_energy_with_fermi_level_at_valence_band_top_eV": {"+1": 1.75, "0": 1.93, "-1": 5.54, "-2": 9.17}, "formation_energy_with_fermi_level_in_mid_gap_eV": 1.93, "growth_for_these_energies": {"favours_the_defect": "most", "chemical_potentials_from_elements_at_0_K_eV": {"O": -5.95, "Se": -2.95}, "in_equilibrium_with": ["the phases into which the crystal would decompose, in its place", "solid MgO from the Materials Project", "solid MgSe from the Materials Project"]}, "unpaired_electrons": {"+1": 1, "0": 0}}, "structure": {"origin_choice": 2, "cell": {"a": 3.684, "b": 4.047, "c": 8.092}, "sites": [["Mg", "2a", 0.25, 0.25, 0.1697], ["Mg", "2b", 0.25, 0.75, 0.4538], ["O", "2a", 0.25, 0.25, 0.4237], ["Se", "2a", 0.25, 0.25, 0.8339]], "relaxed_in": "r²SCAN", "starting_structure": "a calculated one from the Alexandria database"}, "ground_state": {"method": "r²SCAN", "program": "our DFT code", "energy_above_hull_meV_per_atom": 71, "magnetic_order": "none"}, "notes_on_the_results": {"notes": ["The formation energies and levels are from single points in our DFT code with r²SCAN, at the same k-point, on the structures that VASP relaxed: the perfect cell's and the defect's at charges of 0, −1 and −2, and also as the trapped hole distorts it. The elements' energies are our DFT code's too, as the chemical potentials are. The structures, the spins, the orbitals that decide which states count and the relaxation that follows a capture are VASP's. So are r²SCAN's own gap and band edges above.", "At the level (+1/0) the hole is localised on a pair of Se that were 3.65 Å apart, though it is at the point of spreading. Its energy is taken from the orbital that it empties, in the distorted cell with that orbital filled, since r²SCAN would spread it out, and moves with the valence-band top from r²SCAN to HSE06. No negative state was found to be stable in the gap (though the crossing (0/−1) lies only 0.04 eV inside the conduction band).", "At a charge of 0, it has 3 Mg at 1.99 to 2.06 Å, where Se had 7 Mg at 2.72 to 2.97 Å (of which 4 Mg are now 3.31 to 3.40 Å away), and lies 0.6 Å off the site. At a charge of +1 the defect has the localised hole. It is shared by two Se, which close from 3.65 to 3.29 Å and hold 33% of its orbital each.", "At a charge of −2 it or the atoms near it can rearrange, but the best such structure that was found misses being stable by 0.09 eV where it comes nearest: it has 4 Mg at 1.98 to 2.03 Å, where Se had 7 Mg at 2.72 to 2.97 Å (of which 3 Mg are now 3.61 to 3.78 Å away), and lies 1.0 Å off the site, and one Mg atom has moved 1.4 Å towards the defect's site.", "These energies put the crystal 71 meV per atom above its competing phases of other formulas, so it is taken as level with them, which narrows the chemical potentials' range or fixes them.", "At a charge of +1 the defect can capture an electron from the conduction-band bottom, which frees 3.39 eV. Its luminescence isn't settled, since no structure was found in which the atoms are at rest and the carrier is still tightly trapped in the same way.", "O₂ is taken as no richer than at 1000 K and 1 bar, and all else is at 0 K. No growth is in equilibrium with so unstable a crystal. Its own atoms' chemical potentials are on average 0.07 eV higher than those that are used, and one element's may be many times that, which would shift the formation energies, but not the levels."]}, "run_times": {"this_property": ["Our DFT code, r²SCAN single point (8 atoms, 72 k-points): 5 s on 4 vCPUs (Intel Xeon 6975P-C).", "Our DFT code, HSE06 single point with band energies (8 atoms, 75 k-points, bands at 3 k-points): 28 s on 16 vCPUs (Intel Xeon).", "Our DFT code, r²SCAN single point with band energies (8 atoms, 160 k-points, bands at 4 k-points): 5 s on 4 vCPUs (AMD EPYC 9R45).", "Our DFT code, r²SCAN DFPT Γ-point phonons, permittivity and Born charges with their ground state (8 atoms, 72 k-points, 500-point k-mesh for the density and further k-points of its own for the field's response): 26 s on 16 vCPUs (AMD EPYC).", "pydefect, finite-size charge corrections, 23 runs: 1 to 4 s each on 4 vCPUs, summing to 59 s.", "Our DFT code, r²SCAN single point, 5 runs (64 atoms, 1 k-point): from 17 s to 35 s (spin-polarised, charged cell) on 4 vCPUs (Intel Xeon), summing to 2.0 min.", "Our DFT code, r²SCAN single point with band energies (8 atoms, 160 k-points, bands at 18 k-points): 15 s on 4 vCPUs (Intel Xeon).", "Its runs, timed or not, include those on the perfect crystal, and any on an element, but not those behind its hull of competing phases."]}}